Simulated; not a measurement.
{"film": "fluorosilicate glass (SiOF) with 7% F", "guest": "Mo", "charge": "0", "method": "Plane-wave PAW DFT in our DFT code, at Γ, in fixed periodic cells with one added atom of the guest. Many starts were proposed by a learned potential, and r²SCAN found every structure here, with a cutoff of 330 eV, coarse grids and a held total spin. Energies are single points at those structures, with a free spin and the program's search for lower electronic states, in r²SCAN, r²SCAN+rVV10 and PBEsol at 570 eV, and in HSE06 and DD-PBE0 at 510 eV. (The cutoffs are smooth, and the program's warnings quote their upper ends, 10% higher.) Another method may prefer another site, spin or path than r²SCAN's. DD-PBE0 is PBE0 with 1/ε∞ of exact exchange, here 0.48. A full shell with a wide gap was tested for a magnetic state only in r²SCAN. There is no spin–orbit coupling, and no thermal or zero-point term. A cell's highest filled and lowest empty Kohn–Sham levels are given where they lie at the guest, shifted for its images, which can put them outside the gap.", "cells": "The film is modelled by 5 periodic cells, with no surface, which were chosen from 12 for a low energy and a wide gap. Each was built from chosen groups, with no dangling bond, by Wooten, Winer and Weaire's bond switching on our own rough springs, at a chosen 2.1 g/cm³, so its chemistry is assumed, and a deposited film has more defects. The learned potential PET-MAD-S 1.6 then relaxed each, with or without a brief anneal, and kept whichever of 50 or more local disturbances lowered it, and r²SCAN+rVV10 relaxed it to zero stress. This record uses 3 of them.", "check_against_measurements": "This film and charge haven't been checked. In the method's main check, which it missed, singly charged ions' barriers in SiO₂ and As₂Se₃ were about a quarter too low. Six looser comparisons were from 56% too low to 31% too high, and four disputed or doubtful measurements were missed by factors of 2 to 9.", "known_errors": "Cells' barriers scatter by a median 21% of their mean. A missed chain leaves a barrier too high, and a missed site too low. Searched twice as hard from another seed, 11 barriers under 2.8 eV moved by a mean of 7% (37% at worst). Higher ones are usually too high: 11 moved by a mean of 12% (39% at worst), mostly downwards. The RPA, at r²SCAN's structures, differed from 113 full shells' barriers by a mean of 4%, and VASP's r²SCAN from 14 barriers by 1%. In cells four times as large, 9 barriers at charge +1 moved by a mean of 1.4%, and 3 other saddles weren't found again. Real films have rarer and deeper traps, and other defects, than a few small cells do.", "film_alone": {"atoms_in_a_cell": {"Si": 36, "F": 8, "O": 68}, "density_g_per_cm3": 2.2, "r²SCAN_permittivity_at_Γ_as_a_median_of_three_cells": {"static": 3.58, "optical": 2.07}, "gap_at_Γ_eV": {"r²SCAN": 6.57, "r²SCAN+rVV10": 6.45, "PBEsol": 5.86, "HSE06": 7.68, "DD-PBE0": 10.86}}, "definitions": "A cell's barrier is the highest top on the lowest chain of hops found that takes the guest from its lowest site to a site at least 10 Å away, and counts from the lowest site. The search, in r²SCAN, pulled the guest from the low sites in many directions, ran elastic bands between some of them, converged the saddles that mattered, and relaxed to both sides of each. The other methods were run only at the first site and r²SCAN's one or two highest tops, so they can miss their own highest. It's that atom's own barrier, with no field and no other defect. The charge is the whole cell's, and the barrier has no correction for its images. The film's strain energy is that of its atoms as they stand, with the guest taken away, over the untouched film. Its lasting change compares the last site with the first, each emptied and relaxed. Two of the film's atoms count as bonded up to 0.33 Å over their covalent radii's sum, unless both are Si, Ge, B or P and they share two or more N, O or C neighbours. A bond is listed as broken or made only if their distance also changes by over 0.5 Å, and a metal's contacts with metals, Si or Ge aren't listed.", "this_charge's_mean_energy_over_the_stablest_at_mid-gap_eV": {"r²SCAN": 0.49, "HSE06": 0.81}, "mean_barrier_eV": {"r²SCAN": 2.2, "r²SCAN+rVV10": 2.17, "PBEsol": 2.11, "HSE06": 2.25, "DD-PBE0": 2.33}, "methods_spread_percent_of_r²SCAN's": 10, "methods_agree_on_the_cells'_order": true, "rates": {"about": "log₁₀ of the rate a second of such a move, from each method's mean barrier, with an assumed prefactor of 10¹³ a second, no field, and the film and the charge unchanged. An error of 0.2 eV is 1.5 powers of ten at 400 °C.", "100 °C": {"r²SCAN": -16.7, "r²SCAN+rVV10": -16.3, "PBEsol": -15.5, "HSE06": -17.4, "DD-PBE0": -18.5, "r²SCAN's_slowest_and_fastest_cells": [-20.3, -11.9]}, "400 °C": {"r²SCAN": -3.5, "r²SCAN+rVV10": -3.2, "PBEsol": -2.8, "HSE06": -3.8, "DD-PBE0": -4.4, "r²SCAN's_slowest_and_fastest_cells": [-5.4, -0.8]}}, "by_cell": {"cell 1": {"search": "3 paths that a learned potential proposed, 607 pulls (34 of them drawing together atoms of the film that had lost a bond) and 24 bands met 215 sites and 33 converged saddles, in 19,647 force calls, of which the last 3,663 gained little or nothing.", "barrier_eV": {"r²SCAN": 1.84, "r²SCAN+rVV10": 1.82, "PBEsol": 1.73, "HSE06": 1.9, "DD-PBE0": 1.87}, "r²SCAN": {"lowest_site": {"film's_bonds_changed": {"broken": {"Si–F": 1}}, "neighbours_Å": "F 1.92, F 2.45, Si 2.54", "guest's_Bader_charge_e": 1.03, "cell's_moment_μB": 4.0, "guest's_Hirshfeld_moment_μB": 3.58, "highest_filled_level": {"over_the_film's_valence_edge_eV": 3.43, "share_on_the_guest": 0.78}, "lowest_empty_level": {"over_the_film's_valence_edge_eV": 5.98, "share_on_the_guest": 0.58}, "film's_strain_energy_eV": 6.54, "atoms_within_3.6_Å_of_the_guest_xyz": "F 0.38 0.02 1.89; F 0.08 -1.12 -2.18; Si -0.34 2.50 -0.34; O 2.93 -0.20 -0.53; O 1.77 1.34 -2.36; O 0.85 3.40 0.39; F -2.01 0.86 -2.78; O -0.21 2.98 -1.93"}, "highest_top": {"distance_from_the_lowest_site_Å": 1.6, "film's_bonds_changed_since_then": {"made": {"Si–F": 1}}, "neighbours_Å": "O 2.43, Si 2.48, F 2.57, O 2.60", "guest's_Bader_charge_e": 0.75, "cell's_moment_μB": 4.0, "guest's_Hirshfeld_moment_μB": 3.76, "highest_filled_level": {"over_the_film's_valence_edge_eV": 3.43, "share_on_the_guest": 0.37}, "lowest_empty_level": {"over_the_film's_valence_edge_eV": 4.82, "share_on_the_guest": 0.57}, "film's_strain_energy_eV": 3.35, "atoms_within_3.6_Å_of_the_guest_xyz": "O -2.07 -0.08 1.28; Si 1.51 1.94 0.34; F -0.46 0.08 -2.53; O -0.17 2.55 0.47; F 1.53 -1.76 -1.89; O -2.52 -1.42 -0.86; F 2.90 0.98 0.43; Si -3.20 -0.31 0.10; O 1.86 2.69 -1.12; Si -1.89 -0.52 2.85"}, "hops": [{"top_eV": 1.84, "neighbours_at_the_top_Å": "O 2.43, Si 2.48, F 2.57, O 2.60", "next_site_eV": 0.55, "neighbours_there_Å": "O 1.95, F 2.33, Si 2.52, O 2.58", "guest_moves_Å": 3.4, "film's_largest_move_Å": 1.9, "lesser_sites_passed": 2}, {"top_eV": 1.82, "neighbours_at_the_top_Å": "O 2.21, O 2.48, O 2.78", "next_site_eV": 0.69, "neighbours_there_Å": "O 2.02, O 2.46, Si 2.51", "guest_moves_Å": 2.3, "film's_largest_move_Å": 1.8, "lesser_sites_passed": 3}, {"top_eV": 1.67, "neighbours_at_the_top_Å": "O 2.18, O 2.22", "next_site_eV": 0.2, "neighbours_there_Å": "O 1.99, O 2.39, Si 2.50, O 2.71", "guest_moves_Å": 2.0, "film's_largest_move_Å": 1.2, "lesser_sites_passed": 3}, {"top_eV": 1.57, "neighbours_at_the_top_Å": "O 2.20, O 2.23", "next_site_eV": 0.92, "neighbours_there_Å": "O 2.11, O 2.32, Si 2.49", "guest_moves_Å": 1.8, "film's_largest_move_Å": 1.3, "lesser_sites_passed": 1}, {"top_eV": 1.65, "top_is": "the highest point of a pull or a band, as no saddle converged", "neighbours_at_the_top_Å": "O 2.33, O 2.50, O 2.65", "next_site_eV": 0.22, "neighbours_there_Å": "O 1.98, O 2.47, Si 2.54", "guest_moves_Å": 1.5, "film's_largest_move_Å": 1.5}, {"top_eV": 1.76, "neighbours_at_the_top_Å": "O 2.17, O 2.31, O 2.77", "next_site_eV": 1.43, "neighbours_there_Å": "O 2.14, O 2.40", "guest_moves_Å": 3.1, "film's_largest_move_Å": 1.5, "lesser_sites_passed": 1}], "film's_bonds_changed_at_the_end": {"made": {"Si–F": 1}}, "lasting_change_in_the_film_eV": 0.0}}, "cell 2": {"search": "6 paths that a learned potential proposed, 185 pulls (16 of them drawing together atoms of the film that had lost a bond) and 18 bands met 139 sites and 25 converged saddles, in 9,612 force calls, of which the last 3,723 gained little or nothing.", "barrier_eV": {"r²SCAN": 2.31, "r²SCAN+rVV10": 2.29, "PBEsol": 2.28, "HSE06": 2.3, "DD-PBE0": 2.46}, "r²SCAN": {"lowest_site": {"film's_bonds_changed": {"broken": {"Si–O": 1}}, "neighbours_Å": "O 1.99, F 2.32, O 2.40, Si 2.52", "guest's_Bader_charge_e": 1.1, "cell's_moment_μB": 4.0, "guest's_Hirshfeld_moment_μB": 3.5, "highest_filled_level": {"over_the_film's_valence_edge_eV": 3.44, "share_on_the_guest": 0.73}, "lowest_empty_level": {"over_the_film's_valence_edge_eV": 6.04, "share_on_the_guest": 0.7}, "film's_strain_energy_eV": 6.57, "atoms_within_3.6_Å_of_the_guest_xyz": "O -0.47 0.78 1.76; F 0.62 -1.34 -1.79; O -1.89 -1.42 0.45; Si 2.32 0.88 -0.45; O -0.02 -2.38 1.99; Si 0.57 0.83 2.96; O -3.16 0.28 -0.98; Si -1.46 -2.70 1.37; O 1.56 -0.49 2.94; O 3.28 -0.50 -0.56; Si -3.40 -0.95 0.00; O 2.49 1.59 -1.95"}, "highest_top": {"distance_from_the_lowest_site_Å": 3.4, "film's_bonds_changed_since_then": {"made": {"Si–O": 1}}, "neighbours_Å": "O 2.20, O 2.34, Si 2.54", "guest's_Bader_charge_e": 0.51, "cell's_moment_μB": 4.0, "guest's_Hirshfeld_moment_μB": 3.62, "highest_filled_level": {"over_the_film's_valence_edge_eV": 4.32, "share_on_the_guest": 0.46}, "lowest_empty_level": {"over_the_film's_valence_edge_eV": 6.04, "share_on_the_guest": 0.41}, "film's_strain_energy_eV": 2.04, "atoms_within_3.6_Å_of_the_guest_xyz": "O -0.95 0.72 -1.85; O 2.00 -1.21 0.10; Si 0.75 0.90 -2.26; Si 2.04 -1.56 -1.55; O 1.55 -0.50 -2.64; O -2.60 -1.21 -1.37; O 1.81 2.49 0.83; O -0.68 2.76 1.51; Si -2.15 -0.16 -2.49; O 1.73 2.16 -1.85; O 1.05 -2.15 2.38; Si 2.40 -1.90 1.53; O 1.07 -2.83 -1.65; Si 0.82 2.63 2.09; O 0.86 1.34 3.08"}, "hops": [{"top_eV": 2.0, "neighbours_at_the_top_Å": "O 2.27, O 2.35, Si 2.93", "next_site_eV": 1.2, "neighbours_there_Å": "O 1.97, O 2.29, Si 2.47", "guest_moves_Å": 3.2, "film's_largest_move_Å": 2.1}, {"top_eV": 2.31, "neighbours_at_the_top_Å": "O 2.20, O 2.34, Si 2.54", "next_site_eV": 1.01, "neighbours_there_Å": "O 2.06, O 2.26, Si 2.49", "guest_moves_Å": 2.9, "film's_largest_move_Å": 1.3}, {"top_eV": 2.18, "neighbours_at_the_top_Å": "O 2.25, O 2.42, O 2.68", "next_site_eV": 0.59, "neighbours_there_Å": "O 1.97, O 2.32, Si 2.49", "guest_moves_Å": 3.0, "film's_largest_move_Å": 1.5, "lesser_sites_passed": 2}, {"top_eV": 1.15, "neighbours_at_the_top_Å": "O 1.95, O 2.48, Si 2.48", "next_site_eV": 0.98, "neighbours_there_Å": "O 1.97, O 2.46, Si 2.50", "guest_moves_Å": 0.8, "film's_largest_move_Å": 1.3}, {"top_eV": 1.79, "neighbours_at_the_top_Å": "O 2.19, O 2.34, Si 2.82", "next_site_eV": 0.85, "neighbours_there_Å": "O 2.05, O 2.32, Si 2.47", "guest_moves_Å": 2.0, "film's_largest_move_Å": 1.5, "lesser_sites_passed": 1}], "film's_bonds_changed_at_the_end": {"broken": {"Si–O": 1}, "made": {"Si–O": 1}}, "lasting_change_in_the_film_eV": 0.0}}, "cell 3": {"search": "7 paths that a learned potential proposed, 645 pulls (58 of them drawing together atoms of the film that had lost a bond) and 37 bands met 360 sites and 62 converged saddles, in 30,329 force calls, of which the last 3,752 gained little or nothing.", "barrier_eV": {"r²SCAN": 2.46, "r²SCAN+rVV10": 2.41, "PBEsol": 2.32, "HSE06": 2.56, "DD-PBE0": 2.66}, "r²SCAN": {"lowest_site": {"film's_bonds_changed": {"broken": {"Si–O": 1}}, "neighbours_Å": "O 1.99, F 2.23, Si 2.49, O 2.56, O 2.72", "guest's_Bader_charge_e": 1.06, "cell's_moment_μB": 4.0, "guest's_Hirshfeld_moment_μB": 3.48, "highest_filled_level": {"over_the_film's_valence_edge_eV": 3.42, "share_on_the_guest": 0.76}, "lowest_empty_level": {"over_the_film's_valence_edge_eV": 5.9, "share_on_the_guest": 0.69}, "film's_strain_energy_eV": 5.99, "atoms_within_3.6_Å_of_the_guest_xyz": "O 1.71 1.00 0.18; F -2.09 -0.68 -0.41; Si 0.17 -0.52 2.43; O -0.34 0.59 -2.47; O -1.06 2.39 -0.76; Si -0.86 2.15 -2.35; Si 2.22 2.46 0.50; O 1.75 -0.37 2.86; O -0.21 -2.05 -2.84; O -0.56 0.58 3.43"}, "highest_top": {"distance_from_the_lowest_site_Å": 9.0, "film's_bonds_changed_since_then": {"made": {"Si–O": 1}}, "neighbours_Å": "O 2.23, O 2.37", "guest's_Bader_charge_e": 0.47, "cell's_moment_μB": 4.0, "guest's_Hirshfeld_moment_μB": 3.82, "film's_strain_energy_eV": 1.11, "atoms_within_3.6_Å_of_the_guest_xyz": "O -1.89 1.17 0.15; O 1.01 -2.07 -0.56; O -2.64 -1.40 0.47; Si 0.19 -2.37 -2.00; O -1.38 -2.29 -1.68; Si -3.11 0.14 0.60; O 1.01 0.60 2.96; O 2.80 -0.50 -1.52; Si 2.64 -1.82 -0.60; O 2.31 2.04 1.17; Si -1.81 2.72 -0.46; O -0.99 2.65 -1.82; O 0.77 -1.28 -3.05; Si 0.59 2.47 -2.28; Si 1.99 -0.19 -2.92"}, "hops": [{"top_eV": 2.34, "neighbours_at_the_top_Å": "O 2.06, Si 2.41, O 2.75", "next_site_eV": 1.1, "neighbours_there_Å": "O 1.98, Si 2.49, O 2.53, O 2.60", "guest_moves_Å": 4.9, "film's_largest_move_Å": 2.7, "lesser_sites_passed": 1}, {"top_eV": 1.88, "top_is": "the highest point of a pull or a band, as no saddle converged", "neighbours_at_the_top_Å": "O 1.96, Si 2.44, F 2.58, O 2.72", "next_site_eV": 0.13, "neighbours_there_Å": "O 1.97, O 2.44, Si 2.48, O 2.67", "guest_moves_Å": 2.4, "film's_largest_move_Å": 2.6, "lesser_sites_passed": 1}, {"top_eV": 2.27, "neighbours_at_the_top_Å": "F 2.22, O 2.23, O 2.69, Si 2.98", "next_site_eV": 0.94, "neighbours_there_Å": "O 1.95, Si 2.53, F 2.58", "guest_moves_Å": 2.1, "film's_largest_move_Å": 1.9, "lesser_sites_passed": 1}, {"top_eV": 2.37, "neighbours_at_the_top_Å": "O 2.21, F 2.29, Si 3.00", "next_site_eV": 0.95, "neighbours_there_Å": "O 2.00, O 2.37, Si 2.44", "guest_moves_Å": 2.1, "film's_largest_move_Å": 1.6, "lesser_sites_passed": 2}, {"top_eV": 2.46, "neighbours_at_the_top_Å": "O 2.23, O 2.37", "next_site_eV": 0.7, "neighbours_there_Å": "O 1.95, O 2.36, Si 2.51", "guest_moves_Å": 5.0, "film's_largest_move_Å": 1.7, "lesser_sites_passed": 3}, {"top_eV": 1.78, "neighbours_at_the_top_Å": "O 2.25, O 2.46, Si 2.51", "next_site_eV": 1.66, "neighbours_there_Å": "O 2.24, F 2.38, Si 2.60", "guest_moves_Å": 1.0, "film's_largest_move_Å": 1.6, "lesser_sites_passed": 2}], "film's_bonds_changed_at_the_end": {"made": {"Si–O": 1}}, "lasting_change_in_the_film_eV": 0.0}}}, "run_times": ["further relaxations at one charge, in r²SCAN at the searches' cutoff, in our DFT code, 3 runs (113 atoms): 161 to 200 s each on one H200.", "a stretch of the search for hops, in r²SCAN at the searches' cutoff, in our DFT code, 7 runs (113 atoms): 885 to 4,224 s each on one H200.", "searches for saddles and their ends with a learned potential, and not DFT, 6 runs (113 atoms): 427 to 720 s each on one shared H100.", "saddles from proposed paths, in r²SCAN at the searches' cutoff, in our DFT code, 3 runs (113 atoms): 180 to 511 s each on one H200.", "bands that could complete a lower chain, in r²SCAN at the searches' cutoff, in our DFT code, 3 runs (113 atoms): 112 to 149 s each on one H100.", "a stretch of the search for hops, in r²SCAN at the searches' cutoff, in our DFT code, 3 runs (113 atoms): 902 to 1,174 s each on one H100.", "single points in r²SCAN, with the search for lower states, in our DFT code, 10 runs (112 to 113 atoms): 170 to 1,173 s each on 8 vCPUs (AMD EPYC, AMD EPYC 9755, Intel Xeon 6975P-C, Intel Xeon Platinum 8259CL).", "single points in r²SCAN, then r²SCAN+rVV10, then PBEsol, with the search for lower states, in our DFT code, 9 runs (113 atoms): 153 to 385 s each on 8 vCPUs (AMD EPYC, AMD EPYC 9755, Intel Xeon 6975P-C).", "single points in HSE06, then DD-PBE0, with the search for lower states, in our DFT code, 5 runs (113 atoms): 24 to 44 s each on one H200.", "single points in HSE06, then DD-PBE0, with the search for lower states, in our DFT code, 4 runs (113 atoms): 37 to 43 s each on one H100.", "relaxations of the film with the guest taken out, in r²SCAN at the searches' cutoff, in our DFT code, 3 runs (112 atoms): 244 to 322 s each on 4 vCPUs (AMD EPYC, AMD EPYC 9755)."]}